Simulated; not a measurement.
{"property": "formation energy and charge levels of a defect in a 2D semiconductor or insulator", "host": "monolayer WS₂ (2H)", "formula": "WS2", "defect": "Cl on a site of S beside a vacancy on a site of S across the layer", "symbol": "Cl_S–v_S(across)", "series": ["Atoms on a site of S, beside a vacancy on a site of S across the layer, in monolayer WS₂, with what is put in changing", "Monolayers with Cl on the site of an anion beside a vacancy on the site of an anion across the layer, with the host changing"], "method": "Plane-wave PAW DFT in our DFT code, on a free-standing monolayer that repeats only in its plane, with no symmetry and no vibrations. r²SCAN+rVV10 made 54 rough relaxations in a cell of 48 sites at one k-point, from different sites, remade bonds, random moves and net spins, and from the lowest neutral shapes among 120 relaxations in the learned potential PET-MAD and in another. r²SCAN+rVV10 relaxed the lowest few at each charge in the main cell of 108 sites at Γ, and HSE06, which has no dispersion here, relaxed the lowest few of those, and each charge's shape at the next. r²SCAN+rVV10 also tried HSE06's lowest. rev-vdW-DF2 relaxed only r²SCAN+rVV10's lowest, or failing that HSE06's. Each of these three functionals has its own lattice, which is held. Forces were brought under 0.025 eV/Å. The charges from −2 to +2 were tried. The screened hybrid is a single point on HSE06's structure. It is r²SCAN with a share of exact exchange that follows the sheet's calculated screening, from 7% at short range to 100% at long range. Spin–orbit coupling is only in the values that name it, which are single points with any moment along the normal. Each listed charge's lowest state in the main cell was tested by our DFT code's search for lower electronic states. A charged cell is corrected to a lone defect by our own form of the dielectric-slab correction (after Komsa and others, Phys. Rev. X 4, 031044), with r²SCAN+rVV10's static polarisabilities and the far atoms' potentials.", "lab_check_and_known_error": "This kind missed its lab check for levels, sites and ionisation energies, and passed it for the type of doping. The levels were measured by tunnelling in Mo and W dichalcogenides on substrates, while these sheets are free, and are themselves uncertain by 0.1 to 0.35 eV. With spin–orbit shifts added, HSE06's one-electron levels missed 21 measured depths by 0.30 eV on average (14% of the gap, against a mark of 10%), mostly by being shallower, and ordered 87% of clearly different pairs rightly. Its charge transition levels missed 12 by 0.29 eV (15%), the screened hybrid's by 0.27 (14%), and both ordered only 55% rightly. HSE06 had the measured type of doping in 24 of 26 cases, and the site, shape or spin in 10 of 14, some of them measured on thicker crystals, and two hosts' ionisation energies missed by 3% on average. Before doubtful measurements were set aside those were 25 of 29, 10 of 15 and, for three hosts, 6%. No formation energy was checked against a measurement. In r²SCAN+rVV10, and mostly in Mo and W dichalcogenides, a cell about twice as large moved formation energies and levels by 0.02 eV on average (under 1% of the mean energy or gap), though a shallow carrier's can move by 0.2. In that functional VASP repeated 49 formation energies to 0.02 eV on average (0.7% of their mean size), and 99 levels to under 0.01 eV (0.3% of the gap). In 59 cases from across this kind, a search with three times the starts found an HSE06 state that was over 0.1 eV lower (4% of a typical gap) at 10 of 195 charges, by up to 0.85 eV, though at none in a Mo or W dichalcogenide.", "definitions": "A defect counts as named while its guests stay near their sites and no other atom leaves its own by most of a bond. Other defects of the same atoms, such as swaps, weren't searched in full. Charge transition levels are thermodynamic, between the lowest shapes and spins found at each charge, and include the weakly screened energy of charging a sheet in vacuum. Of the band gaps, only the screened hybrid's and G₀W₀'s have that energy too, so a level just beyond another method's edge (a negative depth) can be inside a free sheet's gap. The screened hybrid's depths can be a few tenths of an eV too large, as its gap is mostly wider than G₀W₀'s and lacks spin–orbit coupling. A substrate or a dielectric would narrow the gap, and make donors and acceptors shallower. A carrier spreads over the cell if its mean weight on the outer half of the atoms is over 60% of that on all. A charge that is only such a carrier isn't counted, and a method that doesn't hold a charge has no value for its levels. A defect that is positive at mid-gap acts as a donor, and one that is negative as an acceptor, while a neutral one may still be a deep trap. There two charges are given where a level lies within 0.1 eV, and a neutral defect's spread carrier counts as given up. The screening length is 2π times the in-plane polarisability. One-electron levels are Kohn–Sham eigenvalues above that method's valence band, aligned by the far atoms with no charge correction. They're among the ten bands on either side of the last filled one, less those that spread over the cell. Without spin or spin–orbit coupling each holds two electrons. HSE06's solid reservoirs have r²SCAN+rVV10's cells, which are scaled to its own minimum unless they hold layers, chains or molecules. In a limit that is rich in one of the host's elements, the monolayer sets the other's, and no further compound is considered. A method in which the monolayer is unstable against its elements has no such limits. Heights count from the bent sheet, and nearest atoms are in Å from the defect's middle, with z along the normal. Moments are Hirshfeld's. A small v is a vacancy.", "notes": ["Cl_S–v_S(across)(-1) is counted, in r²SCAN+rVV10 and the runs that start from it, with a net spin of 0 μB.", "Cl_S–v_S(across)(-1) has another spin within 0.05 eV in HSE06, so its spin is undecided.", "At the charge +2, r²SCAN+rVV10 didn't hold a further hole at the defect.", "In HSE06 the level to the charge -2 lies well inside the conduction band, and isn't listed."], "host_values": {"lattice_constants_Å": {"HSE06": [3.159], "r²SCAN+rVV10": [3.17], "rev-vdW-DF2": [3.173]}, "bonds_in_HSE06_Å": {"W–S": [2.4]}, "band_gap_eV": {"HSE06": 2.36, "screened hybrid": 2.93, "r²SCAN+rVV10": 1.97, "rev-vdW-DF2": 1.86, "r²SCAN+rVV10 with spin–orbit coupling": 1.71, "G₀W₀ from r²SCAN, on HSE06's structure": 2.7}, "valence_band_from_the_vacuum_eV": {"HSE06": -6.11, "screened hybrid": -6.43, "r²SCAN+rVV10": -5.95, "rev-vdW-DF2": -5.93, "r²SCAN+rVV10 with spin–orbit coupling": -5.72}, "static_screening_length_in_r²SCAN+rVV10_Å": 37.7, "formation_energy_eV_per_formula_unit": {"HSE06": -2.74, "r²SCAN+rVV10": -2.55, "rev-vdW-DF2": -2.49}}, "formation_energy_when_neutral_eV": {"from Cl₂ gas and α-S": {"HSE06": 4.23, "r²SCAN+rVV10": 3.96, "rev-vdW-DF2": 3.91}, "on the two limits": "They are lower bounds, since a guest's own compounds with the host's elements may form first, which can raise them by several eV.", "W-rich, with Cl from Cl₂ gas": {"HSE06": 1.48, "r²SCAN+rVV10": 1.42, "rev-vdW-DF2": 1.42}, "S-rich, with Cl from Cl₂ gas": {"HSE06": 4.23, "r²SCAN+rVV10": 3.96, "rev-vdW-DF2": 3.91}}, "energy_to_part_it_into_its_two_neutral_defects_eV": {"HSE06": 0.65, "r²SCAN+rVV10": 0.62, "rev-vdW-DF2": 0.58}, "charge_with_the_Fermi_level_at_mid_gap": {"HSE06": "0", "screened hybrid": "0", "r²SCAN+rVV10": "0", "rev-vdW-DF2": "0"}, "charges_stable_within_the_gap": {"HSE06": [1, 0, -1], "screened hybrid": [1, 0, -1]}, "charge_transition_levels": [{"transition": "(+1/0)", "from_the_vacuum_eV": {"HSE06": -5.19, "screened hybrid": -5.21, "r²SCAN+rVV10": -5.2, "rev-vdW-DF2": -5.21, "r²SCAN+rVV10 with spin–orbit coupling": -5.19}, "above_the_valence_band_eV": {"HSE06": 0.93, "screened hybrid": 1.22, "r²SCAN+rVV10": 0.75, "rev-vdW-DF2": 0.71, "r²SCAN+rVV10 with spin–orbit coupling": 0.53}, "below_the_conduction_band_eV": {"HSE06": 1.44, "screened hybrid": 1.71, "r²SCAN+rVV10": 1.22, "rev-vdW-DF2": 1.15, "r²SCAN+rVV10 with spin–orbit coupling": 1.18}}, {"transition": "(0/-1)", "caution": "Some of these results are doubtful; see the notes after them.", "from_the_vacuum_eV": {"HSE06": -4.01, "screened hybrid": -4.03, "r²SCAN+rVV10": -4.07, "rev-vdW-DF2": -4.21, "r²SCAN+rVV10 with spin–orbit coupling": -4.08}, "above_the_valence_band_eV": {"HSE06": 2.1, "screened hybrid": 2.4, "r²SCAN+rVV10": 1.88, "rev-vdW-DF2": 1.72, "r²SCAN+rVV10 with spin–orbit coupling": 1.64}, "below_the_conduction_band_eV": {"HSE06": 0.26, "screened hybrid": 0.52, "r²SCAN+rVV10": 0.09, "rev-vdW-DF2": 0.14, "r²SCAN+rVV10 with spin–orbit coupling": 0.07}, "notes_on_the_results": {"caution": ["At the charge -1, r²SCAN+rVV10 has another shape or spin than HSE06, and rev-vdW-DF2 starts from that."]}}], "agreement_of_the_methods": "HSE06, r²SCAN+rVV10 and rev-vdW-DF2 agree on the sign of the formation energy from the elements, and span 0.32 eV, or 8% of the largest. HSE06, screened hybrid, r²SCAN+rVV10 and rev-vdW-DF2 agree on its charge at mid-gap. From the vacuum, the 4 functionals' (+1/0) levels span 0.02 eV, or 1% of HSE06's gap. From the vacuum, the 4 functionals' (0/-1) levels span 0.20 eV, or 8% of HSE06's gap.", "states": [{"charge": 1, "method": "HSE06", "net_spin_μB": 0, "structure": "One Cl lies 0.18 Å outwards from a site of S, with 3 W at 2.43 Å. A site of S is empty, and around it W–W is 3.03 Å, against 3.16 Å in the perfect sheet. The two sites are 3.12 Å apart, one above the other.", "Bader_charges_e": ["Cl -0.53"], "one_electron_levels_in_the_gap_eV": {"HSE06": ["1.64 (×2): empty, 67% on W, 31% on S"], "r²SCAN+rVV10 with spin–orbit coupling": ["0.91 (×2): empty", "1.12 (×2): empty"]}, "charge_correction_eV": 0.79, "nearest_atoms": ["Cl 0.00 0.00 1.81", "W 0.00 -1.75 0.13", "W 1.51 0.87 0.13", "W -1.51 0.87 0.13", "S -1.53 2.64 -1.48", "S 1.52 -2.65 -1.48", "S 1.53 2.64 -1.48", "S -3.05 0.01 -1.48", "S -1.52 -2.65 -1.48", "S 3.05 0.01 -1.48", "S -1.60 2.72 1.63", "S 1.60 2.72 1.63", "S -3.16 0.02 1.63", "S 1.56 -2.75 1.63", "S 3.16 0.02 1.63", "S -1.56 -2.75 1.63"]}, {"charge": 0, "method": "HSE06", "net_spin_μB": 1, "structure": "One Cl lies 0.18 Å outwards from a site of S, with 3 W at 2.43 Å. A site of S is empty, and around it W–W is 2.99 (×2) and 3.15 Å, against 3.16 Å in the perfect sheet. The two sites are 3.12 Å apart, one above the other.", "largest_moments_μB": ["W 0.42", "W 0.41", "W -0.05"], "Bader_charges_e": ["Cl -0.55"], "one_electron_levels_in_the_gap_eV": {"HSE06": ["0.97: up, filled, 68% on W, 31% on S", "2.05: up, empty, 69% on W, 29% on S", "2.07: down, empty, 65% on W, 33% on S", "2.13: down, empty, 69% on W, 30% on S"], "r²SCAN+rVV10 with spin–orbit coupling": ["0.82: filled", "1.32: empty", "1.42: empty", "1.57: empty"]}, "nearest_atoms": ["Cl 0.01 0.00 1.82", "W -1.48 0.85 0.11", "W -0.07 -1.78 0.16", "W 1.51 0.95 0.16", "S -1.52 2.63 -1.48", "S -3.04 0.00 -1.48", "S 1.48 -2.64 -1.46", "S 3.03 0.04 -1.46", "S 1.53 2.67 -1.48", "S -1.55 -2.66 -1.48", "S -1.60 2.72 1.62", "S -3.15 0.02 1.62", "S 1.56 -2.75 1.64", "S 3.16 0.02 1.64", "S -1.60 -2.77 1.66", "S 1.60 2.77 1.66"]}, {"charge": -1, "method": "HSE06", "net_spin_μB": 2, "structure": "One Cl lies 0.17 Å outwards from a site of S, with 3 W at 2.44 Å. A site of S is empty, and around it W–W is 3.08 Å, against 3.16 Å in the perfect sheet. The two sites are 3.12 Å apart, one above the other.", "largest_moments_μB": ["W 0.56", "W 0.56", "W 0.56", "W -0.06", "W -0.06", "W -0.06"], "Bader_charges_e": ["Cl -0.58"], "one_electron_levels_in_the_gap_eV": {"HSE06": ["1.37 (×2): up, filled, 69% on W, 30% on S", "0.33: down, filled, 70% on W, 29% on S"], "r²SCAN+rVV10 with spin–orbit coupling": ["1.14 (×2): filled"]}, "charge_correction_eV": 0.77, "nearest_atoms": ["Cl 0.00 0.00 1.82", "W 0.00 -1.78 0.15", "W -1.54 0.89 0.15", "W 1.54 0.89 0.15", "S -1.52 -2.65 -1.47", "S -1.54 2.64 -1.47", "S 1.52 -2.65 -1.47", "S 3.05 0.01 -1.47", "S 1.54 2.64 -1.47", "S -3.05 0.01 -1.47", "S -1.59 2.75 1.65", "S 1.59 2.75 1.65", "S -3.18 0.00 1.65", "S -1.59 -2.76 1.65", "S 1.59 -2.76 1.65", "S 3.18 0.00 1.65"], "next_states_found": [{"higher_by_eV": {"HSE06": 0.0}, "net_spin_μB": 0, "structure": "One Cl lies 0.20 Å outwards from a site of S, with 3 W at 2.44 Å. A site of S is empty, and around it W–W is 2.79, 3.12 and 3.15 Å, against 3.16 Å in the perfect sheet. The two sites are 3.12 Å apart, one above the other. Of the host's atoms, these have drawn together: W–W from 3.16 to 2.79 Å."}]}], "run_times": ["r²SCAN+rVV10 single point in our DFT code (48 atoms): 13 s on 4 vCPUs (AMD EPYC).", "r²SCAN+rVV10 rough relaxations of the search, up to eight in turn, in our DFT code, 15 runs (47 atoms): 26 to 4,911 s each on 4 vCPUs (AMD EPYC, Intel Xeon).", "relaxations with a learned potential, and not DFT (47 atoms): 5 s on one shared H100.", "relaxations with the learned potential PET-MAD, and not DFT (47 atoms): 60 s on 16 vCPUs (Intel Xeon).", "r²SCAN+rVV10 single point in our DFT code, 5 runs (107 to 108 atoms): 21 to 123 s each on 16 vCPUs (AMD EPYC, AMD EPYC 9755, Intel Xeon).", "r²SCAN+rVV10 relaxation in our DFT code, 8 runs (107 atoms): 43 to 553 s each on 16 vCPUs (AMD EPYC, Intel Xeon, Intel Xeon 6975P-C).", "HSE06 single point in our DFT code (108 atoms): 15 s on one H200.", "HSE06 relaxation in our DFT code, 5 runs (107 atoms): 9 to 30 s each on one H200.", "HSE06 relaxation in our DFT code, 3 runs (107 atoms): 772 to 1,033 s each on 16 vCPUs (AMD EPYC, AMD EPYC 9755).", "HSE06 search for a lower electronic state in our DFT code, 4 runs (107 atoms): 1,383 to 1,938 s each on 16 vCPUs (AMD EPYC 9755, Intel Xeon).", "r²SCAN+rVV10 search for a lower electronic state in our DFT code, 4 runs (107 atoms): 141 to 522 s each on 16 vCPUs (AMD EPYC, AMD EPYC 9755, Intel Xeon).", "screened hybrid single point in our DFT code (108 atoms): 20 s on one H200.", "screened hybrid single point with a search for a lower electronic state in our DFT code, 2 runs (107 atoms): 1,209 to 2,459 s each on 16 vCPUs (AMD EPYC, Intel Xeon).", "rev-vdW-DF2 single point in our DFT code (108 atoms): 19 s on 16 vCPUs (AMD EPYC).", "rev-vdW-DF2 relaxation with a search for a lower electronic state in our DFT code, 4 runs (107 atoms): 85 to 482 s each on 16 vCPUs (AMD EPYC, Intel Xeon, Intel Xeon 6975P-C).", "r²SCAN+rVV10 spin–orbit single point in our DFT code (108 atoms): 9 s on one H200.", "r²SCAN+rVV10 spin–orbit single point with a search for a lower electronic state in our DFT code, 3 runs (107 atoms): 211 to 918 s each on 32 vCPUs (AMD EPYC 9755, Intel Xeon).", "HSE06 search for a lower electronic state in our DFT code (107 atoms): 1,091 s on 32 vCPUs (Intel Xeon).", "screened hybrid single point with a search for a lower electronic state in our DFT code, 2 runs (107 atoms): 1,297 to 2,639 s each on 32 vCPUs (AMD EPYC, Intel Xeon)."]}